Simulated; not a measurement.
{"formula": "Fe2PaHfO8", "space_group": "I-4m2", "property": "band gap", "method": {"name": "HSE06, without phonons or spin–orbit coupling", "program": "dft"}, "notes": ["HSE06 exaggerates a metal's splitting of the spins, and can make a half-metal of one that really has no such gap, or no moments.", "The calculation keeps the crystal's symmetry, so it could miss a gap that needs orbitals or charges to order, or atoms to pair.", "The remaining notes are on the crystal's structure and ground state.", "Few compounds of Pa have been made, so a missing competing phase is likelier than usual.", "r²SCAN+U can choose the wrong magnetic order, or give one to a crystal that really has none."], "caution": "Some of these results are doubtful; see the notes after them.", "structure": {"cell": {"a": 6.805, "c": 6.569}, "sites": [["Fe", "2a", 0, 0, 0], ["Fe", "2c", 0, 0.5, 0.25], ["Pa", "2b", 0, 0, 0.5], ["Hf", "2d", 0, 0.5, 0.75], ["O", "8i", 0.1935, 0, 0.1925], ["O", "8i", 0.3168, 0, 0.5447]], "relaxed_in": "r²SCAN+U (U = 2.5 eV on Fe)", "starting_structure": "a calculated one from the Alexandria database"}, "values": {"band_gap_eV": 0.0, "gap_of_one_spin_eV": 3.83, "sizes_of_the_largest_moments_within_atomic_spheres_μB": {"Fe": 3.66}}, "ground_state": {"method": "r²SCAN+U", "program": "dft", "energy_above_hull_meV_per_atom": 159, "band_gap_eV": 0.0, "band_gap_with_spin_orbit_eV": 0.0, "magnetic_order": "ferromagnetic"}, "notes_on_the_results": {"notes": ["It is a half-metal in HSE06: the minority spin has a gap of 3.83 eV, with the Fermi level about 0.8 eV above the gap's lower edge.", "In r²SCAN+U it is a half-metal too.", "The remaining notes are on the crystal's structure and ground state.", "The Fe ions lie on a symmetry axis and, by a rough count from the net moment, may have their d level partly filled, and no run started from a Jahn–Teller distortion that alternates from ion to ion. So r²SCAN+U could have missed a gap that needs such a distortion, or an order of the orbitals or charges.", "The ground state's Fermi level lies about 0.3 eV below a gap of about 2.0 eV, with 1 hole between them for every 12 atoms.", "The crystal comes out as a metal with its U, which suits insulators: a U favours moments, and an order of charges or orbitals that would open a gap can be missed."], "on_the_method": {"known_error": "In our tests HSE06 and r²SCAN disagreed on which magnets are half-metals, as on Co₂MnSi and Co₂FeSi, and we have no test of one spin's gap against measurement."}}, "run_times": {"this_property": ["HSE06 single point with band energies, 2 runs (12 atoms, 5×5×5 k-mesh, bands at 9 k-points, spin-polarised): 5.7 to 8.7 min each on 16 vCPUs (Intel Xeon).", "PBEsol+U single point, 3 runs (12 atoms, 3×3×3 k-mesh, spin-polarised): 11 to 12 s each on 4 vCPUs (Intel Xeon), summing to 34 s.", "PBEsol+U search for the lowest filling of the orbitals (12 atoms, 3×3×3 k-mesh, spin-polarised, light settings): 18 s on 4 vCPUs (Intel Xeon).", "Together these used 3.9 vCPU-hours."]}}